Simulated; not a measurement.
{"formula": "Zr9Co7In14", "space_group": "Fm-3m", "property": "Raman spectrum", "method": {"name": "harmonic modes at Γ, from force constants by displacements in r²SCAN", "program": "The DFT code, with our own scripts for the modes and their symmetries", "known_error": "In our tests on 8 metals, half of 23 measured Raman lines were met within 2.1%, but three were 13 to 15% off."}, "notes": ["The lines' areas aren't calculated.", "Scattering by magnons is left out.", "The k-points can move a metal's low modes far: in our tests a denser mesh raised one by half in one metal, and made a large imaginary one real in another.", "The remaining notes are on the crystal's structure and ground state.", "r²SCAN puts the magnetic metals Cr, Fe and Co too low in energy beside many of their compounds, so one that has been made can seem unstable, most of all where that element is among its competing phases.", "r²SCAN can give a metal moments that are too large, or that the real one lacks, and can choose the wrong order."], "caution": "Some of these results are doubtful; see the notes after them.", "structure": {"cell": {"a": 13.278}, "sites": [["Zr", "4a", 0, 0, 0], ["Zr", "32f", 0.3789, 0.3789, 0.3789], ["Co", "4b", 0.5, 0.5, 0.5], ["Co", "24e", 0.2776, 0, 0], ["In", "8c", 0.25, 0.25, 0.25], ["In", "48h", 0, 0.1707, 0.1707]], "relaxed_in": "r²SCAN", "starting_structure": "a calculated one from the Materials Project"}, "values": {"lines_allowed_by_symmetry": 13, "strongest_line_cm-1": null, "strongest_line_percent_of_area": null, "strongest_line_efficiency_1e-9_per_cm_per_sr": null, "total_efficiency_1e-9_per_cm_per_sr": null, "lines": [{"frequency_cm-1": 79, "symmetry": "T2g", "kinetic_energy_and_motion": "In 69%, Zr 29%"}, {"frequency_cm-1": 94, "symmetry": "T2g", "kinetic_energy_and_motion": "In 97%"}, {"frequency_cm-1": 106, "symmetry": "Eg", "kinetic_energy_and_motion": "In 65%, Co 21%"}, {"frequency_cm-1": 138, "symmetry": "Eg", "kinetic_energy_and_motion": "In 87%"}, {"frequency_cm-1": 139, "symmetry": "T2g", "kinetic_energy_and_motion": "In 91%"}, {"frequency_cm-1": 151, "symmetry": "A1g", "kinetic_energy_and_motion": "In 97%"}, {"frequency_cm-1": 158, "symmetry": "T2g", "kinetic_energy_and_motion": "Zr 58%, In 33%"}, {"frequency_cm-1": 187, "symmetry": "Eg", "kinetic_energy_and_motion": "Co 54%, In 43%"}, {"frequency_cm-1": 192, "symmetry": "T2g", "kinetic_energy_and_motion": "Zr 87%"}, {"frequency_cm-1": 194, "symmetry": "A1g", "kinetic_energy_and_motion": "Co 74%, Zr 25%"}, {"frequency_cm-1": 208, "symmetry": "Eg", "kinetic_energy_and_motion": "Zr 83%"}, {"frequency_cm-1": 209, "symmetry": "T2g", "kinetic_energy_and_motion": "Co 83%, Zr 15%"}, {"frequency_cm-1": 234, "symmetry": "A1g", "kinetic_energy_and_motion": "Zr 74%, Co 24%"}], "optical_modes_by_where_symmetry_allows_them": {"Raman": "3A1g + 4Eg + 6T2g", "infrared": "9T1u", "neither Raman nor infrared": "A2g + 2A2u + 2Eu + 4T1g + 4T2u"}}, "ground_state": {"method": "r²SCAN", "program": "dft", "energy_above_hull_meV_per_atom": 17, "magnetic_order": "ferromagnetic"}, "notes_on_the_results": {"notes": ["In r²SCAN the crystal has no gap, so any laser would be in resonance.", "A separate calculation of its harmonic spectrum, by frozen waves, found no imaginary mode at its own wavevectors."]}, "run_times": {"this_property": ["r²SCAN finite-difference Γ-point phonons with their ground state (30 atoms, 6×6×6 k-mesh, spin-polarised): 86 min on 16 vCPUs (AMD EPYC)."]}}